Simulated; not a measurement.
{"formula": "Si", "space_group": "Fd-3m", "property": "point defect", "of": {"defect": "Bi on Si's site"}, "method": {"name": "HSE06 supercell at one k-point, with the atoms relaxed from where r²SCAN left them after a search in PBEsol, and corrected for its size, with r²SCAN's changes of energy in a larger supercell of 128 atoms", "program": "VASP 6.6.1, with our DFT code for the band gap and the permittivities, and pydefect 0.10.1 for the correction", "known_error": "This sort of defect wasn't checked systematically, but donors' levels deeper than 0.1 eV were 0.3 eV from measured ones on average, and anion vacancies' 0.5 eV; those tests had no larger supercell and no relaxation in the hybrid. This method failed a later check on impurities of many sorts, though it would have passed without the cases in Ge. It missed 11 of 52 measured levels, and we allowed at most a fifth. With each missed one put at a band edge, it was off by 17% of the gap on average, and a guess of mid-gap by 24%. That leaves out 54 more, which it hadn't settled or hadn't been run for. Of the 33 in hosts other than Ge it missed 2, and was off by 9%, against that guess's 24%."}, "notes": ["Charges from +1 to −1 were calculated, in a supercell of 54 atoms whose images lie 11.5 Å apart. There, at one mean-value k-point, away from Γ, VASP relaxed eight defect structures with PBEsol, and then, with r²SCAN, the best at each charge that the defect held. A relaxation stops, often at its first step in the second functional, once it is predicted to gain under 4 meV more in the first or 8 meV in the second, and that gain is counted. One that runs out of steps may have up to 50 meV left. The size correction (after Kumagai and Oba) uses a static permittivity of 11.7.", "Spin–orbit coupling is left out, and could move a level in the 6p shell of Bi by half an eV or more, though hardly one in its 6s shell.", "A DX centre isn't ruled out, since the search has missed that deep state of charge −1 in other such donors. Only the nearest neighbours are listed, so longer bonds may be left out.", "A shallow level's depth isn't the hybrid's own, since the model takes its mass and permittivity from the study in r²SCAN."], "values": {"host_band_gap_eV": 1.15, "stable_charges": [1, 0], "further_charges_may_be_stable": true, "transition_levels": [{"charges": "+1/0", "above_valence_band_eV": 1.12, "below_conduction_band_eV": 0.03, "kind": "shallow donor"}]}, "measured": ["Measured on Si (Fd-3m): defect level below the conduction band 0.071 eV (for Bi, donor, substitutional, 1s(A1) ground state).", "Measured on Si (Fd-3m): defect level below the conduction band 0.069 eV (for Bi, donor, ground state).", "Measured on Si (Fd-3m): defect level below the conduction band 69 meV (for Bi, donor ground state).", "Measured on Si (Fd-3m): defect level below the conduction band 70.47 meV (for Bi, neutral donor, ionization energy).", "Measured on Si (Fd-3m): defect level below the conduction band 69 meV, or 0.069 eV (for Bi, donor ground state)."], "structure": {"origin_choice": 2, "cell": {"a": 5.444}, "sites": [["Si", "8a", 0.125, 0.125, 0.125]], "relaxed_in": "r²SCAN", "starting_structure": "a measured one from the Crystallography Open Database"}, "ground_state": {"method": "r²SCAN", "program": "our DFT code", "energy_above_hull_meV_per_atom": 0, "magnetic_order": "none"}, "notes_on_the_results": {"notes": ["VASP then relaxed the perfect cell and three of the defect's structures in HSE06, on the same lattice. The perfect cell's atoms hardly moved. The valence-band top is the perfect cell's highest level, moved by r²SCAN's step from its k-point to the true top, and the gap of 1.1 eV is HSE06's by our DFT code.", "With r²SCAN, VASP also relaxed the states that are stable or nearly so in a larger supercell, of 128 atoms whose images lie 15.4 Å apart, and corrected them likewise. That changed their energies by −0.06 eV at +1 and −0.12 eV at 0. HSE06 wasn't run in that cell, and its energies at those charges are given the same changes.", "As the Fermi level rises through the gap, the defect's charge goes from +1 to 0. (+1/0) is shallow: no deeper state of its electron was found, and a hydrogen-like model with a calculated band mass of 0.28 free-electron masses binds it by roughly 0.028 eV. No negative state was found to be stable in the gap (though the crossing (+1/−1) lies only 0.28 eV inside the conduction band).", "Counting from the valence-band top, the study from r²SCAN's energies, in the same gap, has (+1/0) shallow, about 0.028 eV from the conduction-band bottom by a hydrogen-like model.", "At a charge of +1, it has 4 Si at 2.59 Å, where Si had 4 Si at 2.36 Å.", "The defect's own relaxation in HSE06 gained 0.01 eV at +1, 0.00 eV at 0 and 0.01 eV at −1.", "The remaining notes are on the crystal's structure and ground state.", "At its size, the gap in r²SCAN is typically 20 to 40% too narrow, by our tests, and can be under half the real one."]}, "run_times": {"this_property": ["Our DFT code, r²SCAN single point (2 atoms, 6×6×6 k-mesh): 5 s on 4 vCPUs (Intel Xeon).", "Our DFT code, HSE06 single point with band energies (2 atoms, 7×7×7 k-mesh, bands at 3 k-points): 4 s on 16 vCPUs (Intel Xeon).", "Our DFT code, r²SCAN single point with band energies (2 atoms, 432 k-points, bands at 4 k-points): 5 s on 4 vCPUs (Intel Xeon).", "Our DFT code, r²SCAN DFPT Γ-point phonons, permittivity and Born charges with their ground state (2 atoms, 7×7×7 k-mesh, 12×12×12 k-mesh for the density and further k-points of its own for the field's response): 14 s on 4 vCPUs (Intel Xeon).", "pydefect, finite-size charge corrections, 11 runs: 2 to 3 s each on 4 vCPUs, summing to 23 s.", "Its runs, timed or not, include those on the perfect crystal, and the semilocal search for the defect's structures."]}}